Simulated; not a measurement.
{"formula": "HfCoSb", "space_group": "F-43m", "property": "point defect", "of": {"defect": "Se on Sb's site"}, "method": {"name": "DD-RSH-CAM supercell at one k-point, with the atoms held where r²SCAN left them after a search in PBEsol, and corrected for its size", "program": "VASP 6.6.1, with our DFT code for the band gap and the permittivities, and pydefect 0.10.1 for the correction", "known_error": "Seventeen donors' levels were 0.19 eV from measured ones on average, but the six deeper than 0.1 eV were 0.4 off and the worst 1.7."}, "notes": ["Charges from +1 to −1 were calculated, in a supercell of 48 atoms whose images lie 10.4 Å apart. There, at one mean-value k-point, away from Γ, VASP relaxed ten defect structures with PBEsol, and then, with r²SCAN, the best at each charge that the defect held. A relaxation stops, often at its first step in the second functional, once it is predicted to gain under 4 meV more in the first or 8 meV in the second, and that gain is counted. One that runs out of steps may have up to 50 meV left. The size correction (after Kumagai and Oba) uses a static permittivity of 24.", "The remaining notes are on the crystal's structure and ground state.", "The gap in r²SCAN is typically 20 to 30% too narrow, by our tests."], "caution": "Some of these results are doubtful; see the notes after them.", "structure": {"cell": {"a": 6.028}, "sites": [["Hf", "4a", 0, 0, 0], ["Co", "4c", 0.25, 0.25, 0.25], ["Sb", "4b", 0.5, 0.5, 0.5]], "relaxed_in": "r²SCAN", "starting_structure": "a calculated one from the Open Quantum Materials Database"}, "values": {"host_band_gap_eV": 1.23, "stable_charges": null, "transition_levels": null}, "ground_state": {"method": "r²SCAN", "program": "our DFT code", "energy_above_hull_meV_per_atom": 0, "magnetic_order": "none"}, "notes_on_the_results": {"notes": ["VASP then ran DD-RSH-CAM on two of the defect's structures and on the perfect cell, with the atoms held. Those are the states that were stable in r²SCAN or might become so, and the hybrid hasn't tested any other charge. The valence-band top is the perfect cell's highest level, moved by r²SCAN's step from its k-point to the true top, and the gap of 1.2 eV is DD-RSH-CAM's by our DFT code. These values leave out spin–orbit coupling, which narrows the ground state's gap by 0.03 eV. DD-RSH-CAM's share of exact exchange falls from 100% at short range to 6% at long range, which is the inverse of the crystal's electronic permittivity, and is half way between at 0.3 Å. Where a band edge is made of d levels whose shell isn't full, DD-RSH-CAM's gap can be far too wide: by 1 to 3 eV in the monoxides from MnO to NiO (Liu et al., 2020, J. Phys.: Condens. Matter 32, 015502). In our tests it is 0.7 eV too wide in TiO₂, whose shell is empty, and in LiCoO₂, whose cobalt has no moment, it is 6.5 eV where HSE06 gives 4.2.", "The defect seems to be neutral at every Fermi level, with no level found in the gap. No positive state was found to be stable in the gap. No negative state was found to be stable in the gap.", "Counting from the valence-band top, the study from r²SCAN's energies, in HSE06's gap of 1.5 eV, has (+1/0) shallow, about 0.034 eV from the conduction-band bottom by a hydrogen-like model.", "At a charge of 0, with one unpaired electron, it has 4 Co at 2.55 Å and 6 Hf at 3.00 Å, where Sb had 4 Co at 2.61 Å and 6 Hf at 3.01 Å.", "At a charge of 0 a carrier has a wide orbital, which in so small a cell gains up to 0.12 eV too much by exchange with itself, so it may be bound that much less.", "At a charge of 0 the host's own atoms have taken moments in the hybrid, which the runs without spin lack. That can make it far too stable, so these levels and energies can't be trusted. At a charge of −1 the extra electrons spread widely from each of the search's usual starting structures that settled in PBEsol, whose conduction band lies too low. So four distorted starting structures were relaxed again at a k-point where that band lies 0.32 eV higher. None gave a settled structure with those electrons localised in the gap. A DX centre isn't ruled out.", "In our runs such a defect very seldom keeps an odd electron at every Fermi level, so another stable charge and its level may well have been missed. Only the nearest neighbours are listed, so longer bonds may be left out."]}, "run_times": {"this_property": ["Our DFT code, r²SCAN DFPT permittivity and Born charges with their ground state (3 atoms, 7×7×7 k-mesh, further k-points of its own for the field's response): 12 s on 4 vCPUs (AMD EPYC).", "Our DFT code, RPA@r²SCAN dielectric matrix at one q-point with its ground state (3 atoms, 2×2×2 k-mesh, 492 empty bands, 150 eV screening cutoff): 2 s on 4 vCPUs (AMD EPYC).", "Our DFT code, DD-RSH-CAM single point (3 atoms, 7×7×7 k-mesh): 23 s on 16 vCPUs (Intel Xeon).", "Our DFT code, DD-RSH-CAM's screened stand-in single point with band energies (3 atoms, 7×7×7 k-mesh, bands at 4 k-points): 34 s on 16 vCPUs (Intel Xeon).", "Our DFT code, r²SCAN single point (3 atoms, 6×6×6 k-mesh): 4 s on 4 vCPUs (Intel Xeon).", "Our DFT code, HSE06 single point with band energies (3 atoms, 7×7×7 k-mesh, bands at 4 k-points): 31 s on 16 vCPUs (Intel Xeon).", "Our DFT code, r²SCAN single point with band energies (3 atoms, 7×7×7 k-mesh, bands at 4 k-points): 3 s on 4 vCPUs (Intel Xeon).", "Our DFT code, r²SCAN DFPT Γ-point phonons, permittivity and Born charges with their ground state (3 atoms, 7×7×7 k-mesh, further k-points of its own for the field's response): 13 s on 4 vCPUs (AMD EPYC).", "pydefect, finite-size charge corrections, 10 runs: 1 to 3 s each on 4 vCPUs, summing to 23 s.", "Its runs, timed or not, include those on the perfect crystal, and the semilocal search for the defect's structures."]}}